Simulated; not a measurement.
{"formula": "BaCa2Te3", "space_group": "P-3m1", "property": "surface energy and band edges", "of": {"face": "(1 0 -1 2)", "termination": "Te, with BaCa2Te at 0.15 Å beneath it as cut"}, "method": {"name": "r²SCAN+rVV10 on a slab, with HSE06 for the band edges that are marked so", "program": "dft", "known_error": "In our tests on ten faces, ionisation energies were on average 0.4 eV off in HSE06 and 0.8 in r²SCAN, and up to 1.1 and 1.7 too low (MgO), and seven faces' affinities 0.3 and 0.4 eV off on average, and up to 0.9 and 1.2; the surface energy is untested."}, "notes": ["The cut breaks 6.2 Ca–Te (3.21 to 3.22 Å) and 3.1 Ba–Te (3.44 Å) bonds per nm², for the two new faces together.", "The slab is bare and stoichiometric. A learned potential (PET-OMat) chose its cut and starting positions, from which r²SCAN+rVV10 relaxed it, with its middle held. A reconstruction may have been missed.", "The remaining notes are on the crystal's structure and ground state.", "The gap in r²SCAN+rVV10 is typically 20 to 30% too narrow, by our tests.", "With spin–orbit coupling a gap in r²SCAN+rVV10 is usually too narrow, so it needn't be nearer the real one than the gap without."], "structure": {"cell": {"a": 4.638, "c": 11.419}, "sites": [["Ba", "1a", 0, 0, 0], ["Ca", "2d", "1/3", "2/3", 0.3439], ["Te", "1b", 0, 0, 0.5], ["Te", "2d", "1/3", "2/3", 0.8104]], "relaxed_in": "r²SCAN+rVV10", "starting_structure": "a calculated one from the Alexandria database", "slab": {"atoms": 42, "thickness_A": 23.0, "surface_cell": {"a": 4.64, "b": 13.96, "gamma": 90.0}}}, "values": {"surface_energy_J_per_m2": 0.42, "ionisation_energy_eV": 4.62, "electron_affinity_eV": 2.89, "ionisation_energy_hse06_eV": 4.81, "electron_affinity_hse06_eV": 2.69, "gap_at_face_eV": 1.73, "tensile_surface_stress_averaged_over_directions_N_per_m": 0.7, "outer_atoms_move_out_from_slab_middle_A": {"Te": 0.06}}, "ground_state": {"method": "r²SCAN+rVV10", "program": "dft", "energy_above_hull_meV_per_atom": 25, "magnetic_order": "none"}, "notes_on_the_results": {"notes": ["The values leave out spin–orbit coupling, which takes the crystal's gap from 1.73 to 1.48 eV, and can move both band edges."]}, "run_times": {"this_property": ["The learned potential PET-OMat, first guess at the structure, which DFT may not use (6 atoms): 9 s on 4 vCPUs (Intel Xeon).", "The learned potential PET-OMat, screening and relaxations of candidate slabs, 3 runs (at most 128 atoms): from 44 s (1 face) to 2.2 min (13 faces) on 16 vCPUs, summing to 4.0 min.", "r²SCAN+rVV10 relaxation in a fixed cell, 10 runs (cell with vacuum): from 22 s (24 atoms, 8 k-points, 4 steps) to 85 s (72 atoms, 4 k-points, 5 steps) on 16 vCPUs, summing to 8.8 min.", "r²SCAN+rVV10 single point, 13 runs (cell with vacuum): from 16 s (48 atoms, 2 k-points) to 66 s (72 atoms, 6 k-points) on 16 vCPUs, summing to 7.5 min.", "r²SCAN+rVV10 single point, 6 runs: from 5 s (6 atoms, 60 k-points) to 21 s (24 atoms, 6 k-points, cell with vacuum) on 4 vCPUs (AMD EPYC), summing to 65 s.", "r²SCAN+rVV10 single point with band energies, 5 runs (cell with vacuum): from 52 s (36 atoms, 10 k-points, bands at 18 k-points) to 2.9 min (72 atoms, 6 k-points, bands at 14 k-points) on 16 vCPUs, summing to 10 min.", "r²SCAN+rVV10 single point with band energies (6 atoms, 50 k-points, bands at 1 k-point): 4 s on 4 vCPUs (AMD EPYC).", "HSE06 single point with band energies (6 atoms, 50 k-points, bands at 1 k-point): 10 s on 16 vCPUs (AMD EPYC).", "HSE06 single point, 5 runs (cell with vacuum): from 44 s (24 atoms, 6 k-points) to 2.9 min (48 atoms, 4 k-points) on 16 vCPUs, summing to 7.2 min.", "Together these used 10 vCPU-hours.", "These runs were for 5 cuts of its faces together."]}}